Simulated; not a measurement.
{"formula": "ScZr2Mn", "space_group": "I4/mmm", "property": "magnetic ordering temperature, exchange couplings and magnons", "method": {"name": "r²SCAN linear response, with a classical Monte Carlo", "program": "The DFT code and UppASD 6.0.2"}, "notes": ["These values belong to the calculated collinear order, which may well not be the real one, and another order would have others.", "The spins are turned slightly, with all the electrons free to relax, and the energy is mapped on E = −Σ J e·e over pairs of unit vectors, so a positive J favours parallel spins.", "The Curie–Weiss temperature is much rougher than an ordering temperature, and can have the wrong sign where couplings compete.", "A coupling's neighbours are the number of such pairs that an atom of its first site has, on average.", "The remaining notes are on the crystal's structure and ground state.", "r²SCAN can give a metal moments that are too large, or that the real one lacks, and can choose the wrong order."], "caution": "Some of these results are doubtful; see the notes after them.", "values": {"neel_temperature_K": 814, "mean_field_temperature_K": 1000, "curie_weiss_temperature_K": 0.65, "model_keeps_the_order": true, "magnon_bandwidth_meV": 199, "fastest_magnon_speed_km_per_s": 78, "slowest_magnon_speed_km_per_s": 46, "mean_spins_with_what_they_induce_μB": {"Mn": 3.05}, "chief_couplings": [{"pair": "Mn–Mn", "distance_Å": 4.38, "neighbours": 4, "spins": "parallel", "J_meV": 15.7}, {"pair": "Mn–Mn", "distance_Å": 5.42, "neighbours": 8, "spins": "opposed", "J_meV": -20.2}, {"pair": "Mn–Mn", "distance_Å": 6.2, "neighbours": 4, "spins": "parallel", "J_meV": 7.6}, {"pair": "Mn–Mn", "distance_Å": 8.23, "neighbours": 16, "spins": "opposed", "J_meV": 2.0}, {"pair": "Mn–Mn", "distance_Å": 8.77, "neighbours": 4, "spins": "parallel", "J_meV": 2.6}, {"pair": "Mn–Mn", "distance_Å": 8.88, "neighbours": 2, "spins": "parallel", "J_meV": 6.1}, {"pair": "Mn–Mn", "distance_Å": 9.9, "neighbours": 8, "spins": "parallel", "J_meV": 2.1}]}, "structure": {"cell": {"a": 4.384, "c": 8.88}, "sites": [["Sc", "2a", 0, 0, 0], ["Zr", "4d", 0, 0.5, 0.25], ["Mn", "2b", 0, 0, 0.5]], "relaxed_in": "r²SCAN", "starting_structure": "a calculated one from the Alexandria database"}, "ground_state": {"method": "r²SCAN", "program": "dft", "energy_above_hull_meV_per_atom": 103, "magnetic_order": "antiferromagnetic"}, "notes_on_the_results": {"notes": ["In this calculation it is a metal. The moment on Sc (0.67 μB) counts as induced, and not as a spin. Induced moments are by Hirshfeld's partitioning.", "All of one atom's couplings add up to: Mn +259 meV. In such a sum each counts as positive where it favours this order. The model fades them out between 12 and 24 Å, and each sum is of the faded ones, though the chief couplings are given whole. In the model, parallel spins lie 129 meV per spin above this order, with the structure held.", "In the model this order is stable against every small turn, so no spiral, canting or other order lies lower.", "The magnons are from linear spin-wave theory without anisotropy. The higher magnons would be broadened by the electrons' spin flips.", "The response is on a k-mesh of 512 points, with a smearing of 0.1 eV.", "A metal's distant couplings converge slowly. In our test on 142 metals of up to 16 atoms, by the force theorem, a k-mesh 1.5 times as fine, with the couplings faded out by 36 Å, changed the mean-field temperature by a median 1%. It changed those stiffnesses and magnon speeds that we would give as values by a median 3%, and one in ten by over 14%, and it reversed the order's stability against small turns in 9 of the metals.", "The remaining notes are on the crystal's structure and ground state.", "The crystal's relaxation moved far from the starting structure.", "The crystal's relaxation began in space group Immm with 4 atoms in the primitive cell, and ended within 0.03 Å of the higher symmetry of space group I4/mmm."]}, "run_times": {"this_property": ["r²SCAN single point (8 atoms, 100 k-points, spin-polarised, light settings): 13 s on 4 vCPUs (Intel Xeon).", "r²SCAN single point with exchange couplings (8 atoms, 512 k-points, spin-polarised): 11 min on 8 vCPUs (Intel Xeon).", "UppASD, classical Heisenberg Monte Carlo temperature scan with the model's ground state and spin waves (2 spins and 684 couplings per cell, supercells of some thousands of spins): 5.5 min on 2 vCPUs (AMD EPYC).", "Together these used 1.7 vCPU-hours."]}}